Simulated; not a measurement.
{"material": "amorphous Mg₀.₈Nb₀.₂O₁.₁₁N₀.₁₂ on monolayer MoTe₂", "family": "amorphous insulators on monolayer channels", "design": {"channel": "MoTe2", "host": "Mg", "guest": "Nb", "share": 0.2, "nitrogen": 0.1}, "what": "one periodic stack of amorphous Mg₀.₈Nb₀.₂O₁.₁₁N₀.₁₂ and monolayer MoTe₂, with two interfaces", "formula": "Mg60Mo12Nb15H8N9O88Te24", "method": "A stack is periodic, with one perfect trigonal prismatic sheet of 12 formula units between the two faces of a film of the insulator. The film was melted and quenched alone by the learned potential PET-MAD, with every mass set to 25 u, and four hydrogens on each face, which extra anions balance (two H₂O in an oxide). Restraints kept it within 21 Å, the anions apart, and each hydrogen on an anion near its face. That potential, with D3's dispersion, laid the sheet on the film and set the stack's height. Then r²SCAN+rVV10 relaxed its atoms for up to about eight steps at Γ, and r²SCAN at one other k-point lined up the sheet and the film's middle by the potentials at their atoms. The insulator's edges are medians over 6 cells of the glass alone, which PET-MAD quenched and r²SCAN relaxed. They are from PBE0 with 1/ε∞ of exact exchange, in one snapshot of PET-MAD's zero-point and 300 K vibrations. The sheet is cut from the 2H crystal, as r²SCAN+rVV10 relaxes that. Its edges are the free sheet's in HSE06, each moved as spin–orbit coupling moves r²SCAN's. The code is our DFT code, but for the crystal, the spin–orbit shifts and the glass's ε∞, which are VASP's.", "check_against_measurements": {"summary": "This method failed its check, against 20 barriers for holes by photoemission on MoS₂ and WS₂ of one or more layers. A change of insulator was 1.31 eV off (root mean square), where 0.5 was allowed and predicting no change gives 1.28. The values were 1.0 eV off, and the worst, one each of TiO₂ and ZnO, 2.5 eV. Three changes of channel on silica were 0.95 eV off, against 0.57. Six conduction edges by internal photoemission were from 0.4 eV too low to 1.4 eV too high. These figures are from before hydrogen was tethered to the anions in the melt. The channel's gap, which the barrier for electrons subtracts, is unchecked, as are the density, the permittivity and the bonds.", "properties": {}}, "caveats": ["The barriers rest on the dipoles of the film's faces, which the potential and the assumed amount of hydrogen set, and the standard errors leave that out. The potential feels no long-range field, and nothing keeps a film unpolarised. So a stack's barriers are for the film's middle, between faces whose own can differ by 2 eV. An insulator that is grown on a sheet may meet it quite differently, and its screening of the sheet's gap isn't included.", "A stack has a gap if r²SCAN gives it over 0.3 eV at its one k-point. The others are averaged in, and the mean is unsound if they are the majority.", "By our own rule, a cell is partly crystallised if its cations' strongest Bragg peak is over half a perfect crystal's. Glassy ones have 0.15 to 0.4 of it, and some lie between.", "The hybrid's gaps of these glasses can miss those of real films by about 2 eV either way. Silica's is 9.9 eV against a measured 8.9 (Afanas'ev and Stesmans, 2000).", "The quick quench leaves defects in some films, such as molecules of water, or silicon with under four anions."], "this_stack": {"electron_barrier_ev": 1.524, "hole_barrier_ev": 2.514, "r2scan_gap_at_one_k_point_ev": 1.523}, "mean_of_all_stacks": {"electron_barrier_ev": 2.104, "hole_barrier_ev": 1.933, "percent_with_a_gap": 100.0}, "partly_crystallised": false, "strongest_bragg_peak_of_the_cations": 0.251, "closest_pair_across_without_hydrogen": {"atoms": "Te–O", "angstrom": 3.07}, "hydrogens_on_no_anion": 0, "oxygens_with_two_or_more_hydrogens": 0, "quench_ps": 15.6, "structure_from_learned_potential": {"lattice_angstrom": [[12.271, 0.0, 0.0], [-6.135, 10.627, 0.0], [0.0, 0.0, 25.909]], "sites_fractional": [["Mo", 0.1756, 0.6812, 0.061], ["Te", 0.8432, 0.3479, 0.9902], ["Te", 0.8425, 0.3505, 0.1264], ["Mo", 0.3426, 0.0154, 0.0618], ["Te", 0.0117, 0.6836, 0.9903], ["Te", 0.0089, 0.6807, 0.1301], ["Mo", 0.1763, 0.1811, 0.0619], ["Te", 0.8422, 0.8464, 0.9927], ["Te", 0.8449, 0.8494, 0.1312], ["Mo", 0.3427, 0.5136, 0.0624], ["Te", 0.0097, 0.1795, 0.9919], ["Te", 0.0086, 0.1821, 0.1307], ["Mo", 0.5091, 0.8472, 0.062], ["Te", 0.1777, 0.5146, 0.9922], ["Te", 0.1735, 0.5127, 0.1301], ["Mo", 0.5101, 0.3482, 0.062], ["Te", 0.1768, 0.0152, 0.9921], ["Te", 0.176, 0.0143, 0.131], ["Mo", 0.6776, 0.681, 0.0631], ["Te", 0.3431, 0.3475, 0.9926], ["Te", 0.3436, 0.3471, 0.1317], ["Mo", 0.843, 0.0145, 0.0615], ["Te", 0.5112, 0.6794, 0.9942], ["Te", 0.5093, 0.681, 0.1317], ["Mo", 0.6754, 0.1805, 0.0596], ["Te", 0.3431, 0.8493, 0.9928], ["Te", 0.3419, 0.8469, 0.1308], ["Mo", 0.8438, 0.5173, 0.059], ["Te", 0.5078, 0.1812, 0.9918], ["Te", 0.5118, 0.1813, 0.1304], ["Mo", 0.0107, 0.8484, 0.0612], ["Te", 0.6738, 0.5149, 0.9922], ["Te", 0.679, 0.5141, 0.1309], ["Mo", 0.0098, 0.3472, 0.0601], ["Te", 0.6752, 0.0117, 0.9917], ["Te", 0.6766, 0.0159, 0.1303], ["Mg", 0.5608, 0.1996, 0.7764], ["Mg", 0.5385, 0.6731, 0.7575], ["Mg", 0.2201, 0.444, 0.305], ["Mg", 0.0471, 0.0866, 0.806], ["O", 0.9285, 0.6204, 0.773], ["O", 0.1411, 0.8751, 0.433], ["O", 0.0907, 0.8942, 0.5448], ["Mg", 0.7542, 0.2827, 0.6835], ["O", 0.5164, 0.0899, 0.372], ["O", 0.6571, 0.7386, 0.419], ["O", 0.9656, 0.1867, 0.7932], ["O", 0.9036, 0.3786, 0.8032], ["Mg", 0.536, 0.395, 0.3994], ["O", 0.0749, 0.6503, 0.5088], ["O", 0.158, 0.6468, 0.7194], ["N", 0.2425, 0.6005, 0.2642], ["O", 0.8649, 0.8596, 0.579], ["O", 0.4445, 0.3587, 0.3354], ["Mg", 0.6891, 0.2363, 0.3575], ["O", 0.5781, 0.2217, 0.6958], ["O", 0.5511, 0.8296, 0.4844], ["N", 0.9111, 0.7595, 0.6874], ["O", 0.8367, 0.6102, 0.5757], ["N", 0.1446, 0.7853, 0.3301], ["O", 0.9167, 0.0492, 0.2853], ["Mg", 0.6274, 0.3829, 0.4939], ["Nb", 0.544, 0.984, 0.3324], ["O", 0.2069, 0.3532, 0.3889], ["Nb", 0.1502, 0.6793, 0.5779], ["Nb", 0.9999, 0.78, 0.2957], ["Nb", 0.1022, 0.7262, 0.402], ["O", 0.4142, 0.5725, 0.3259], ["Mg", 0.3263, 0.5352, 0.8612], ["O", 0.1845, 0.5562, 0.8298], ["O", 0.6874, 0.5384, 0.3595], ["Mg", 0.0424, 0.9593, 0.7119], ["O", 0.1622, 0.8236, 0.8469], ["O", 0.1233, 0.1528, 0.7291], ["Mg", 0.9999, 0.5, 0.7448], ["Nb", 0.5425, 0.6377, 0.4822], ["O", 0.5803, 0.3886, 0.5663], ["Mg", 0.2454, 0.731, 0.8602], ["Mg", 0.5474, 0.9266, 0.7826], ["Mg", 0.3821, 0.3682, 0.6341], ["O", 0.3664, 0.2361, 0.4234], ["O", 0.7752, 0.3862, 0.3187], ["O", 0.6475, 0.7289, 0.3127], ["O", 0.4691, 0.5608, 0.8198], ["Mg", 0.2794, 0.9272, 0.7919], ["O", 0.0387, 0.092, 0.5546], ["O", 0.9436, 0.1594, 0.411], ["O", 0.6458, 0.8663, 0.7445], ["Mg", 0.2948, 0.197, 0.7563], ["O", 0.6881, 0.0867, 0.4504], ["O", 0.8854, 0.2538, 0.5157], ["O", 0.5496, 0.0205, 0.5714], ["O", 0.3964, 0.9468, 0.4578], ["N", 0.1021, 0.3856, 0.7237], ["Mg", 0.799, 0.8989, 0.3203], ["O", 0.648, 0.676, 0.5426], ["Mg", 0.7049, 0.8701, 0.5627], ["Mg", 0.9032, 0.6289, 0.4997], ["Nb", 0.4357, 0.8667, 0.6004], ["O", 0.7408, 0.5402, 0.8635], ["O", 0.636, 0.3866, 0.7816], ["Nb", 0.2721, 0.2573, 0.3541], ["Mg", 0.9386, 0.0243, 0.6197], ["O", 0.0952, 0.9272, 0.2565], ["Mg", 0.1052, 0.4353, 0.6431], ["O", 0.9117, 0.6111, 0.2697], ["O", 0.8793, 0.7674, 0.4723], ["O", 0.1831, 0.3581, 0.8708], ["O", 0.8254, 0.9661, 0.4968], ["Mg", 0.7938, 0.6967, 0.4004], ["Mg", 0.3161, 0.7149, 0.6845], ["O", 0.6383, 0.3179, 0.4207], ["O", 0.9528, 0.911, 0.7905], ["O", 0.297, 0.8454, 0.5539], ["O", 0.3907, 0.3472, 0.7088], ["Nb", 0.6559, 0.549, 0.5929], ["N", 0.9203, 0.827, 0.3467], ["O", 0.9273, 0.6158, 0.4137], ["Mg", 0.2413, 0.9125, 0.4965], ["Mg", 0.7294, 0.4938, 0.2842], ["O", 0.1749, 0.3007, 0.501], ["O", 0.0276, 0.4892, 0.5865], ["Mg", 0.2873, 0.7499, 0.3105], ["Mg", 0.932, 0.4422, 0.2829], ["O", 0.3777, 0.1414, 0.2551], ["O", 0.0062, 0.2375, 0.6327], ["O", 0.3689, 0.8247, 0.7954], ["O", 0.1883, 0.073, 0.3442], ["Mg", 0.4134, 0.3143, 0.2572], ["O", 0.6582, 0.9172, 0.362], ["Mg", 0.8098, 0.1958, 0.7884], ["Nb", 0.7572, 0.2534, 0.4728], ["Mg", 0.0631, 0.961, 0.3952], ["Mg", 0.4476, 0.1289, 0.4404], ["Mg", 0.2716, 0.6473, 0.7721], ["Mg", 0.8596, 0.4699, 0.6126], ["Mg", 0.841, 0.1914, 0.5921], ["O", 0.3772, 0.0805, 0.6184], ["O", 0.8809, 0.3013, 0.2348], ["O", 0.5134, 0.5436, 0.6226], ["O", 0.8215, 0.1757, 0.7108], ["O", 0.5706, 0.5016, 0.4644], ["O", 0.4172, 0.6203, 0.4255], ["Mg", 0.8095, 0.4659, 0.8167], ["Mg", 0.1501, 0.2733, 0.5771], ["O", 0.2183, 0.6819, 0.4147], ["Mg", 0.2568, 0.4576, 0.4609], ["Mg", 0.0247, 0.8017, 0.804], ["O", 0.8457, 0.3205, 0.4078], ["O", 0.4235, 0.9004, 0.6708], ["O", 0.0891, 0.4446, 0.4503], ["Mg", 0.5625, 0.3727, 0.7117], ["O", 0.3904, 0.5561, 0.5185], ["Nb", 0.019, 0.3268, 0.3941], ["Mg", 0.0862, 0.0845, 0.277], ["Nb", 0.9527, 0.9185, 0.5126], ["Mg", 0.736, 0.9914, 0.6857], ["O", 0.063, 0.0428, 0.4589], ["O", 0.3821, 0.0978, 0.7606], ["Nb", 0.8068, 0.6091, 0.7182], ["Nb", 0.0046, 0.2109, 0.7143], ["O", 0.1016, 0.9882, 0.6372], ["Mg", 0.5702, 0.1944, 0.5859], ["N", 0.6919, 0.6449, 0.7525], ["Nb", 0.5289, 0.7159, 0.3638], ["Mg", 0.8023, 0.8453, 0.747], ["Mg", 0.418, 0.0616, 0.6902], ["N", 0.0239, 0.3663, 0.3237], ["O", 0.7515, 0.2827, 0.6076], ["Mg", 0.8849, 0.1864, 0.2862], ["Mg", 0.5453, 0.9944, 0.4975], ["Mg", 0.294, 0.4431, 0.7104], ["Mg", 0.6074, 0.5244, 0.8159], ["O", 0.7688, 0.0157, 0.6103], ["Mg", 0.9692, 0.7988, 0.611], ["Mg", 0.0779, 0.7423, 0.7034], ["O", 0.2595, 0.4279, 0.6285], ["O", 0.3012, 0.0889, 0.5154], ["Mg", 0.5543, 0.5411, 0.3065], ["O", 0.3792, 0.6235, 0.723], ["Mg", 0.9974, 0.456, 0.5094], ["O", 0.2804, 0.2302, 0.5916], ["O", 0.5291, 0.7871, 0.596], ["Nb", 0.2312, 0.0617, 0.5863], ["Mg", 0.3945, 0.5928, 0.5944], ["O", 0.8964, 0.9944, 0.6956], ["Mg", 0.3894, 0.7833, 0.441], ["Mg", 0.2697, 0.9901, 0.2951], ["Mg", 0.7109, 0.9363, 0.4391], ["O", 0.6951, 0.113, 0.3057], ["O", 0.5926, 0.2026, 0.5056], ["Mg", 0.2376, 0.1875, 0.4795], ["O", 0.3632, 0.6933, 0.8982], ["Mg", 0.9906, 0.1576, 0.487], ["N", 0.2824, 0.6688, 0.6102], ["O", 0.2241, 0.1764, 0.8258], ["O", 0.4047, 0.9293, 0.2872], ["O", 0.8764, 0.4674, 0.689], ["O", 0.5789, 0.4603, 0.2487], ["Mg", 0.0643, 0.3741, 0.8202], ["N", 0.2298, 0.2768, 0.286], ["O", 0.0863, 0.7365, 0.6275], ["O", 0.1469, 0.8927, 0.742], ["O", 0.686, 0.4979, 0.6595], ["O", 0.4286, 0.8009, 0.3606], ["Mg", 0.7931, 0.461, 0.3874], ["O", 0.6331, 0.1015, 0.7982], ["O", 0.8174, 0.4359, 0.4972], ["H", 0.4381, 0.1273, 0.237], ["H", 0.1769, 0.5864, 0.2369], ["H", 0.7977, 0.2684, 0.2209], ["H", 0.3211, 0.6262, 0.2423], ["H", 0.1575, 0.3092, 0.9019], ["H", 0.7748, 0.5921, 0.8933], ["H", 0.2368, 0.2498, 0.845], ["H", 0.4484, 0.7579, 0.9043]]}, "structure_after_r2scan": {"lattice_angstrom": [[12.271, 0.0, 0.0], [-6.135, 10.627, 0.0], [0.0, 0.0, 25.909]], "sites_fractional": [["Mo", 0.1724, 0.7795, 0.0641], ["Te", 0.8392, 0.445, 0.9948], ["Te", 0.8389, 0.4467, 0.1341], ["Mo", 0.3383, 0.1105, 0.0642], ["Te", 0.0054, 0.7791, 0.9947], ["Te", 0.0048, 0.7777, 0.1336], ["Mo", 0.1754, 0.2799, 0.0638], ["Te", 0.839, 0.9457, 0.9956], ["Te", 0.8409, 0.9458, 0.1358], ["Mo", 0.3387, 0.6115, 0.0651], ["Te", 0.0046, 0.2773, 0.9959], ["Te", 0.01, 0.2793, 0.1337], ["Mo", 0.5045, 0.9462, 0.0655], ["Te", 0.1718, 0.6111, 0.9954], ["Te", 0.1708, 0.6123, 0.1335], ["Mo", 0.5071, 0.4474, 0.0649], ["Te", 0.1721, 0.1112, 0.9947], ["Te", 0.1727, 0.1126, 0.1337], ["Mo", 0.6752, 0.78, 0.0661], ["Te", 0.342, 0.4483, 0.9952], ["Te", 0.3401, 0.4454, 0.1345], ["Mo", 0.8394, 0.1109, 0.0658], ["Te", 0.5083, 0.7805, 0.9978], ["Te", 0.5056, 0.7788, 0.1348], ["Mo", 0.6733, 0.2796, 0.0647], ["Te", 0.3395, 0.945, 0.9944], ["Te", 0.3372, 0.9449, 0.1344], ["Mo", 0.8386, 0.6117, 0.0643], ["Te", 0.5062, 0.2793, 0.9954], ["Te", 0.5049, 0.2785, 0.1334], ["Mo", 0.0052, 0.9455, 0.0647], ["Te", 0.673, 0.6142, 0.9956], ["Te", 0.6737, 0.612, 0.1353], ["Mo", 0.0045, 0.4446, 0.0648], ["Te", 0.6727, 0.1118, 0.996], ["Te", 0.6716, 0.1121, 0.1343], ["Mg", 0.5607, 0.1778, 0.7722], ["Mg", 0.5326, 0.6488, 0.7541], ["Mg", 0.223, 0.4259, 0.3074], ["Mg", 0.049, 0.0661, 0.8036], ["O", 0.9212, 0.5925, 0.777], ["O", 0.1431, 0.8564, 0.432], ["O", 0.0915, 0.8738, 0.5437], ["Mg", 0.7586, 0.2634, 0.6817], ["O", 0.5226, 0.0735, 0.3747], ["O", 0.6599, 0.7218, 0.4191], ["O", 0.9622, 0.1616, 0.7934], ["O", 0.8907, 0.3475, 0.8059], ["Mg", 0.538, 0.3795, 0.4004], ["O", 0.086, 0.6374, 0.5077], ["O", 0.1431, 0.5984, 0.713], ["N", 0.2461, 0.5853, 0.269], ["O", 0.8675, 0.8432, 0.5784], ["O", 0.4489, 0.3385, 0.3353], ["Mg", 0.6926, 0.2207, 0.3578], ["O", 0.5806, 0.1986, 0.6903], ["O", 0.5546, 0.8101, 0.4845], ["N", 0.9082, 0.7313, 0.6876], ["O", 0.8415, 0.5944, 0.5759], ["N", 0.1387, 0.7668, 0.3293], ["O", 0.9199, 0.0367, 0.2828], ["Mg", 0.6282, 0.3697, 0.4961], ["Nb", 0.5468, 0.9685, 0.3335], ["O", 0.2065, 0.3359, 0.3866], ["Nb", 0.1606, 0.6662, 0.579], ["Nb", 0.9997, 0.767, 0.2942], ["Nb", 0.1012, 0.7075, 0.4007], ["O", 0.4194, 0.5543, 0.328], ["Mg", 0.3193, 0.5052, 0.8591], ["O", 0.173, 0.5194, 0.826], ["O", 0.6886, 0.5228, 0.3591], ["Mg", 0.0405, 0.9323, 0.7104], ["O", 0.1728, 0.8034, 0.8417], ["O", 0.1226, 0.1263, 0.7273], ["Mg", 0.9826, 0.4731, 0.7494], ["Nb", 0.5416, 0.6234, 0.4838], ["O", 0.5766, 0.3771, 0.5682], ["Mg", 0.2508, 0.7021, 0.8427], ["Mg", 0.5404, 0.9037, 0.7738], ["Mg", 0.3957, 0.3526, 0.623], ["O", 0.3649, 0.2209, 0.424], ["O", 0.7786, 0.3714, 0.3189], ["O", 0.6506, 0.7161, 0.3113], ["O", 0.4484, 0.5184, 0.8115], ["Mg", 0.2808, 0.9057, 0.7853], ["O", 0.0453, 0.0742, 0.5534], ["O", 0.9439, 0.1408, 0.4104], ["O", 0.6429, 0.8433, 0.7414], ["Mg", 0.2955, 0.1764, 0.7522], ["O", 0.6904, 0.0699, 0.4549], ["O", 0.8906, 0.2398, 0.5154], ["O", 0.5511, 0.0018, 0.5729], ["O", 0.3962, 0.9243, 0.4581], ["N", 0.1191, 0.363, 0.7256], ["Mg", 0.8029, 0.8876, 0.3196], ["O", 0.6511, 0.6609, 0.5424], ["Mg", 0.7091, 0.8562, 0.5614], ["Mg", 0.911, 0.6135, 0.5005], ["Nb", 0.4403, 0.848, 0.6042], ["O", 0.7057, 0.4879, 0.8662], ["O", 0.6365, 0.3656, 0.7754], ["Nb", 0.2759, 0.2399, 0.3539], ["Mg", 0.9441, 0.0083, 0.6196], ["O", 0.0986, 0.9147, 0.2552], ["Mg", 0.1401, 0.4682, 0.6524], ["O", 0.9112, 0.5988, 0.2675], ["O", 0.8815, 0.7494, 0.4723], ["O", 0.1749, 0.3334, 0.876], ["O", 0.8286, 0.9503, 0.4965], ["Mg", 0.7962, 0.6806, 0.4002], ["Mg", 0.331, 0.726, 0.7021], ["O", 0.6426, 0.3048, 0.4224], ["O", 0.9574, 0.889, 0.7892], ["O", 0.307, 0.824, 0.5527], ["O", 0.3928, 0.3136, 0.699], ["Nb", 0.6623, 0.5395, 0.594], ["N", 0.9218, 0.8125, 0.3461], ["O", 0.9276, 0.5968, 0.4144], ["Mg", 0.2401, 0.8867, 0.4967], ["Mg", 0.7318, 0.4786, 0.2844], ["O", 0.171, 0.2855, 0.4994], ["O", 0.0406, 0.4772, 0.5876], ["Mg", 0.2849, 0.7276, 0.3199], ["Mg", 0.9331, 0.4271, 0.2815], ["O", 0.3838, 0.1226, 0.2545], ["O", 0.0088, 0.2081, 0.6343], ["O", 0.3593, 0.7917, 0.7766], ["O", 0.1925, 0.0565, 0.3439], ["Mg", 0.4201, 0.2956, 0.2578], ["O", 0.6664, 0.9053, 0.3623], ["Mg", 0.8048, 0.166, 0.787], ["Nb", 0.7568, 0.2382, 0.4743], ["Mg", 0.0669, 0.9449, 0.3947], ["Mg", 0.4396, 0.1073, 0.4461], ["Mg", 0.2324, 0.5411, 0.759], ["Mg", 0.8677, 0.4546, 0.6121], ["Mg", 0.8485, 0.176, 0.5917], ["O", 0.3721, 0.0589, 0.6156], ["O", 0.8729, 0.2874, 0.2313], ["O", 0.5211, 0.5346, 0.6247], ["O", 0.8256, 0.1579, 0.71], ["O", 0.568, 0.4849, 0.4649], ["O", 0.417, 0.6022, 0.426], ["Mg", 0.7965, 0.4366, 0.8193], ["Mg", 0.1513, 0.2622, 0.577], ["O", 0.223, 0.6654, 0.4045], ["Mg", 0.2577, 0.4418, 0.4594], ["Mg", 0.0288, 0.7789, 0.8021], ["O", 0.845, 0.3002, 0.4082], ["O", 0.4446, 0.8982, 0.6743], ["O", 0.0903, 0.4317, 0.4471], ["Mg", 0.5634, 0.3459, 0.7052], ["O", 0.3901, 0.5455, 0.5207], ["Nb", 0.0173, 0.3081, 0.3934], ["Mg", 0.0898, 0.071, 0.2757], ["Nb", 0.9552, 0.901, 0.5117], ["Mg", 0.7388, 0.973, 0.6838], ["O", 0.0644, 0.0255, 0.4582], ["O", 0.3817, 0.0777, 0.7569], ["Nb", 0.801, 0.5858, 0.7205], ["Nb", 0.0102, 0.1924, 0.7119], ["O", 0.1001, 0.9685, 0.6357], ["Mg", 0.5749, 0.1741, 0.5872], ["N", 0.6901, 0.6264, 0.7547], ["Nb", 0.5359, 0.7006, 0.3644], ["Mg", 0.8011, 0.8255, 0.7479], ["Mg", 0.4176, 0.0449, 0.6863], ["N", 0.0201, 0.3459, 0.3228], ["O", 0.759, 0.2677, 0.6062], ["Mg", 0.8843, 0.1721, 0.2832], ["Mg", 0.543, 0.9709, 0.4993], ["Mg", 0.3067, 0.4122, 0.7018], ["Mg", 0.5927, 0.4907, 0.8117], ["O", 0.7737, 0.0, 0.609], ["Mg", 0.9685, 0.7792, 0.6108], ["Mg", 0.0703, 0.7066, 0.7], ["O", 0.2648, 0.4118, 0.6259], ["O", 0.3002, 0.0654, 0.5121], ["Mg", 0.5572, 0.5257, 0.3058], ["O", 0.3771, 0.5926, 0.7152], ["Mg", 0.0042, 0.4405, 0.5097], ["O", 0.282, 0.2141, 0.5836], ["O", 0.5353, 0.772, 0.5964], ["Nb", 0.2273, 0.0432, 0.5834], ["Mg", 0.3994, 0.5829, 0.5991], ["O", 0.8957, 0.9712, 0.6957], ["Mg", 0.3883, 0.761, 0.4409], ["Mg", 0.271, 0.9713, 0.2942], ["Mg", 0.7141, 0.9222, 0.4393], ["O", 0.6948, 0.0974, 0.3043], ["O", 0.5925, 0.189, 0.5073], ["Mg", 0.2369, 0.1718, 0.4812], ["O", 0.368, 0.6739, 0.8856], ["Mg", 0.9887, 0.1394, 0.4867], ["N", 0.2871, 0.6607, 0.6198], ["O", 0.228, 0.1596, 0.8225], ["O", 0.4018, 0.9085, 0.2913], ["O", 0.8748, 0.4476, 0.6897], ["O", 0.5824, 0.445, 0.2477], ["Mg", 0.0475, 0.338, 0.8275], ["N", 0.2359, 0.2607, 0.2854], ["O", 0.088, 0.7206, 0.6254], ["O", 0.1443, 0.8601, 0.7374], ["O", 0.6892, 0.4813, 0.6598], ["O", 0.4389, 0.7873, 0.3627], ["Mg", 0.7935, 0.4444, 0.3875], ["O", 0.6266, 0.0747, 0.7949], ["O", 0.8219, 0.4208, 0.4994], ["H", 0.4429, 0.1067, 0.2365], ["H", 0.1822, 0.5762, 0.242], ["H", 0.7851, 0.2528, 0.2229], ["H", 0.3269, 0.618, 0.2481], ["H", 0.1651, 0.2787, 0.9041], ["H", 0.7317, 0.5372, 0.8971], ["H", 0.2419, 0.2296, 0.8442], ["H", 0.4485, 0.7337, 0.8994]]}, "definitions": "The barrier for holes is the channel's valence edge less the insulator's, and that for electrons is the insulator's conduction edge less the channel's. By our own rule, the glass's valence edge passes over one filled level for every 20 anions, which in oxides usually puts it 0.2 to 0.7 eV under the highest, and with nitrogen can put it further. Its conduction edge passes over up to as many empty levels that are spread over fewer than ten atoms.", "run_times": ["r²SCAN and HSE06 on the channel in our DFT code, 2 runs (3 to 12 atoms): 17 to 235 s each on 16 vCPUs (AMD EPYC, Intel Xeon).", "melt, quench and vibrations of the glass with PET-MAD, 6 runs (123 atoms): 2,647 to 3,826 s each on 4 vCPUs (AMD EPYC).", "r²SCAN relaxation of the glass in our DFT code, 6 runs (123 atoms): 185 to 620 s each on 16 vCPUs (AMD EPYC).", "levels of the glass in our DFT code, once with HSE06 and twice with dielectric-dependent PBE0, 6 runs (123 atoms): 442 to 707 s each on 16 vCPUs (AMD EPYC, Intel Xeon).", "melt and quench of the film with PET-MAD, 16 runs (180 atoms): 2,513 to 4,135 s each on 4 vCPUs (AMD EPYC).", "relaxation of the sheet on the film with PET-MAD and D3, 16 runs (216 atoms): 531 to 1,102 s each on 4 vCPUs (AMD EPYC).", "r²SCAN+rVV10 relaxation of the stack in our DFT code, 16 runs (216 atoms): 117 to 343 s each on 16 vCPUs (AMD EPYC, Intel Xeon)."]}